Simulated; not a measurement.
{"formula": "Ca5Ni15B4", "space_group": "P6_3/mmc", "property": "surface energy and work function", "of": {"face": "(1 0 -1 1)", "terminations": ["3 Ni, with Ca at 0.15 Å beneath it as cut", "Ca, with CaNi at 0.23 Å and B at 0.40 Å beneath it as cut"]}, "method": {"name": "r²SCAN on a slab", "program": "dft", "known_error": "In our r²SCAN tests, work functions were 0.2 eV too low on average and up to 0.7 (37 faces of 16 crystals), and five elements' mean surface energies within 21% of measurement; compounds' are untested."}, "notes": ["The slab has no spin, so any moment that Ni would take up at the face is left out.", "The surface stress is rough: in our test on one face of a metal, it went from 0.8 to 1.9 N/m with the mesh and the thickness.", "The cut breaks 34.7 Ca–Ni (2.83 to 3.22 Å), 18.4 Ni–Ni (2.47 to 2.92 Å), 8.5 Ca–B (2.92 Å), 5.7 Ni–B (2.00 to 2.02 Å) and 3.5 Ca–Ca (3.09 to 3.27 Å) bonds per nm², for the two new faces together.", "The slab's two sides differ, so its energy and stress are their means, and any pair of numbers is in the order of the terminations.", "The slab is bare and stoichiometric. A learned potential (PET-OMat) chose its cut and starting positions, from which r²SCAN relaxed it, with its middle held. A reconstruction may have been missed, and no other thickness was tried."], "structure": {"cell": {"a": 5.05, "c": 27.585}, "sites": [["Ca", "2c", "1/3", "2/3", 0.25], ["Ca", "4f", "1/3", "2/3", 0.0185], ["Ca", "4f", "1/3", "2/3", 0.1313], ["Ni", "2a", 0, 0, 0], ["Ni", "2b", 0, 0, 0.25], ["Ni", "2d", "1/3", "2/3", 0.75], ["Ni", "12k", 0.1639, 0.3278, 0.578], ["Ni", "12k", 0.1673, 0.3346, 0.6777], ["B", "4e", 0, 0, 0.1284], ["B", "4f", "1/3", "2/3", 0.6267]], "relaxed_in": "r²SCAN", "starting_structure": "a measured one from the Crystallography Open Database", "slab": {"atoms": 144, "thickness_A": 13.0, "surface_cell": {"a": 5.05, "b": 28.04, "gamma": 84.8}}}, "values": {"mean_surface_energy_J_per_m2": 1.77, "work_function_eV": [3.68, 3.32], "mean_tensile_surface_stress_averaged_over_directions_N_per_m": 1.5, "outer_atoms_move_out_from_slab_middle_A": [{"Ni": -0.25}, {"Ca": 0.03}]}, "ground_state": {"method": "r²SCAN", "program": "dft", "energy_above_hull_meV_per_atom": 0, "magnetic_order": "none"}, "notes_on_the_results": {"notes": ["Another cut of this face gives 1.79 J/m², as the mean of its two sides."]}, "run_times": {"this_property": ["The learned potential PET-OMat, first guess at the structure, which DFT may not use (48 atoms): 11 s on 4 vCPUs (Intel Xeon).", "The learned potential PET-OMat, screening and relaxations of candidate slabs, 6 runs: from 7 s (at most 112 atoms) to 3.3 min (at most 144 atoms, 4 faces) on 16 vCPUs (AMD EPYC), summing to 9.1 min.", "r²SCAN relaxation in a fixed cell, 5 runs (cell with vacuum): from 1.7 min (48 atoms, 64 k-points, 4 steps) to 23 min (144 atoms, 16 k-points, 5 steps) on 16 vCPUs (Intel Xeon), summing to 57 min.", "r²SCAN single point, 9 runs: from 48 s (48 atoms, 363 k-points) to 20 min (144 atoms, 22 k-points, cell with vacuum) on 16 vCPUs (Intel Xeon), summing to 59 min.", "Together these used 33 vCPU-hours.", "These runs were for 5 cuts of its faces together."]}}